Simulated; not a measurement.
{"formula": "Ca2CuGe3", "space_group": "P6/mmm", "property": "relaxed structure and formation energy", "method": {"name": "r²SCAN", "program": "dft", "known_error": "On alloys and other crystals with few anions or none in our tests, it missed measured formation enthalpies by 0.05 eV per atom and volumes by 1.5% on average. Its competing phases and elements may have used any of our builds. Put on one zero, their energies agreed within 0.13 meV per atom in nine of ten, but about one magnetic run in fifty ended in another state."}, "notes": ["A learned potential took the relaxation's first steps, and DFT finished it. No distortion of lower symmetry was looked for, except any that an order of spins or orbitals brings, so the crystal may be unstable against one.", "The hull is built from a list of measured and predicted phases of these elements, in the same method. Most of those were relaxed by a learned potential and then loosely by DFT, which in a few left the potential's cell as it was.", "In our tests the cohesive energies of 22 transition metals missed by 0.4 eV per atom on average, and a compound carries its elements' errors in proportion.", "The states at the Fermi level are averaged over about 0.1 eV.", "A label such as Ca1 counts that element's sites, in the structure's order.", "The formation energy is relative to fcc Ca, fcc Cu and diamond Ge."], "values": {"formation_energy_eV_per_atom": -0.583, "energy_above_hull_meV_per_atom": 10, "cohesive_energy_eV_per_atom": 3.87, "band_gap_eV": 0.0, "states_at_fermi_level_per_eV_per_atom": 0.26, "unenhanced_sommerfeld_coefficient_mJ_per_K2_per_mol_of_atoms": 0.61, "density_g_per_cm3": 4.67, "volume_Å3_per_atom": 21.44, "magnetic_order": "none", "dimensions_of_bonding": 3, "is_polar": false, "nearest_neighbours_Å": {"Cu–Ge": 2.32, "Ca–Ge": 3.2}, "neighbours": {"Ca1": "12 Ge at 3.27 Å", "Ca2": "8 Ge at 3.20 Å and 4 Cu at 3.23 Å", "Cu": "3 Ge at 2.32 Å and 6 Ca at 3.23 Å", "Ge": "1 Cu at 2.32 Å, 2 Ge at 2.45 Å and 6 Ca (4 at 3.20 and 2 at 3.27 Å)"}, "lowest_mixture_of_other_formulas": [{"formula": "CaCu2Ge2", "space_group": "I4/mmm", "share_of_atoms": 0.417, "formation_energy_eV_per_atom": -0.414, "structure_is_from": "the Materials Project"}, {"formula": "CaGe", "space_group": "Cmcm", "share_of_atoms": 0.333, "formation_energy_eV_per_atom": -0.757, "structure_is_from": "the Materials Project"}, {"formula": "CaGe2", "space_group": "R-3m", "share_of_atoms": 0.25, "formation_energy_eV_per_atom": -0.56, "structure_is_from": "the Materials Project"}], "energy_above_that_mixture_meV_per_atom": -19}, "structure": {"cell": {"a": 8.266, "c": 4.348}, "sites": [["Ca", "1a", 0, 0, 0], ["Ca", "3f", 0.5, 0, 0], ["Cu", "2d", "1/3", "2/3", 0.5], ["Ge", "6m", 0.1711, 0.3422, 0.5]], "relaxed_in": "r²SCAN", "before_relaxation": {"source": "a calculated one, made by putting other elements into a structure from the Materials Project or the Crystallography Open Database and relaxing it with the learned potential PET-OMat", "space_group": "P6/mmm", "cell": {"a": 8.353, "c": 4.356}, "sites": [["Ca", "1a", 0, 0, 0], ["Ca", "3f", 0.5, 0, 0], ["Cu", "2d", "1/3", "2/3", 0.5], ["Ge", "6m", 0.1707, 0.3414, 0.5]]}}, "notes_on_the_results": {"notes": ["The crystal lies 10 meV per atom above another structure of this formula, one from Alexandria in space group Fmmm. That structure has a formation energy of −0.593 eV per atom and 21.5 Å³ per atom, and is listed with 12 atoms in its primitive cell. On its own mesh of k-points, that structure's gap is zero in r²SCAN.", "No moments survive from a start with parallel spins.", "Its electrons could fill whole bands, but these overlap the next by at least 1.31 eV."]}, "run_times": {"relaxation_and_ground_state": ["The learned potential PET-MAD, first guess at the structure, which DFT may not use (12 atoms): 15 s on 4 vCPUs (Intel Xeon).", "r²SCAN single point, 4 runs (12 atoms): from 12 s (200 k-points, spin-polarised, light settings) to 31 s (432 k-points) on 4 vCPUs, summing to 80 s.", "r²SCAN relaxation (12 atoms, 225 k-points, 4 steps): 13 s on 4 vCPUs (AMD EPYC 9R45).", "r²SCAN single point with band energies (12 atoms, 225 k-points, bands at 98 k-points): 61 s on 4 vCPUs (Intel Xeon Platinum 8175M).", "Together these used 11 vCPU-minutes."]}}